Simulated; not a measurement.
{"formula": "TaNb6Ir", "space_group": "Pm-3", "property": "Mössbauer parameters", "of": {"nucleus": "193Ir"}, "method": {"name": "r²SCAN", "program": "dft", "known_error": "In our tests its isomer shifts missed 7 measured ones by 0.12 mm/s on average, of a range of 2.5, but none was in an alloy."}, "notes": ["The parameters are for atoms at rest. They are calculated with harder PAW data than usual. Velocities are for the γ ray of 73 keV.", "The isomer shift is against Ir metal, from the density at the nucleus by a straight line that is fitted to the measured shifts of 7 sites. So few sites make the known error itself unsure, and five of them are complex ions, which we calculated in salts of our own choice.", "The values leave out spin–orbit coupling."], "structure": {"cell": {"a": 5.212}, "sites": [["Ta", "1a", 0, 0, 0], ["Nb", "6f", 0.2536, 0, 0.5], ["Ir", "1b", 0.5, 0.5, 0.5]], "relaxed_in": "r²SCAN", "starting_structure": "a calculated one from the Alexandria database"}, "values": {"sites": {"Ir": {"isomer_shift_mm_per_s": 1.52, "quadrupole_splitting_mm_per_s": 0}}}, "ground_state": {"method": "r²SCAN", "program": "dft", "energy_above_hull_meV_per_atom": 31, "magnetic_order": "none"}, "notes_on_the_results": {"notes": ["By Löwdin's projections, Ir's d orbitals hold 7.78 electrons. These counts move charge from anions to cations, so they compare only between sites with like neighbours, and to about 0.03 electron."]}, "run_times": {"this_property": ["r²SCAN single point with electric field gradients (8 atoms, 2,662 k-points, 800 eV cutoff): 22 s on 16 vCPUs (AMD EPYC).", "r²SCAN single point with electric field gradients (8 atoms, 1,372 k-points, 800 eV cutoff): 2.4 min on 4 vCPUs (Intel Xeon).", "r²SCAN single point (8 atoms, 686 k-points): 22 s on 4 vCPUs (Intel Xeon).", "Together these used 17 vCPU-minutes."]}}